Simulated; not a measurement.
{"formula": "LiNbCl6", "space_group": "R-3", "property": "effective masses", "method": {"name": "r²SCAN+rVV10 without spin–orbit coupling or phonons, as the bare bands' conductivity masses, averaged over each edge's carriers at 300 K", "program": "The DFT code and BoltzTraP2 26.3.1", "known_error": "In our tests against HSE06 with spin–orbit coupling, r²SCAN's mean masses were 8% off for the electrons of 12 semiconductors and 13% off for the holes of nine, which were mostly too light."}, "notes": ["A carrier's mass is the harmonic mean over directions.", "The distance to the next band is the least at one k-point, among the states within 0.1 eV of the edge.", "Coordinates of k are in the reciprocal axes of the conventional cell.", "The remaining notes are on the crystal's structure and ground state.", "The gap of a halide in r²SCAN+rVV10 is typically 25 to 35% too narrow, by our tests."], "structure": {"cell": {"a": 6.137, "c": 16.871}, "sites": [["Li", "3a", 0, 0, 0], ["Nb", "3b", 0, 0, 0.5], ["Cl", "18f", 0, 0.3153, 0.5805]], "relaxed_in": "r²SCAN+rVV10", "starting_structure": "a calculated one from the Alexandria database"}, "values": {"electron_mass_mₑ": 2.2, "electron_masses_by_direction_mₑ": {"in the ab plane": 1.8, "along c": 4.1}, "electron_density_of_states_mass_mₑ": 4.3, "effective_density_of_conduction_states_at_300_K_per_cm3": 2.2e+20, "conduction_bottom_at": "zone-boundary point k = (0.5, 0, 0.5)", "distance_to_the_next_conduction_band_eV": 0.13, "hole_mass_mₑ": 2.6, "hole_masses_by_direction_mₑ": {"in the ab plane": 3.5, "along c": 1.8}, "hole_density_of_states_mass_mₑ": 6.2, "effective_density_of_valence_states_at_300_K_per_cm3": 3.9e+20, "valence_top_at": "near k = (0.14, −0.09, 0.05)", "distance_to_the_next_valence_band_eV": 0.0}, "ground_state": {"method": "r²SCAN+rVV10", "program": "dft", "energy_above_hull_meV_per_atom": 21, "magnetic_order": "none"}, "run_times": {"this_property": ["r²SCAN+rVV10 single point with band energies, 2 runs (8 atoms, 4×4×4 k-mesh): 9 s (bands at 1 k-point) and 16 s (bands at 60 k-points) on 4 vCPUs (Intel Xeon).", "r²SCAN+rVV10 single point with band energies, 4 runs (8 atoms, 4×4×4 k-mesh): from 5 s (bands at 320 k-points) to 15 s (bands at 268 k-points) on 16 vCPUs (Intel Xeon), summing to 38 s.", "BoltzTraP2, band interpolation and Boltzmann transport (8 atoms, 10 bands, 574 irreducible k-points): 12 s on 4 vCPUs (Intel Xeon).", "Together these used 13 vCPU-minutes."]}}